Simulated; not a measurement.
{"formula": "Cu2B2Se3S", "space_group": "C2", "property": "Seebeck coefficient against doping and temperature", "of": {"carriers": "electrons"}, "method": {"name": "Boltzmann equation at a constant relaxation time, on r²SCAN's bands with spin–orbit coupling", "program": "The DFT code and BoltzTraP2 26.3.1", "known_error": "In our only tests with gaps over 1 eV in r²SCAN, on three oxides and TiCoSb, whose gaps reach 2.2 eV, it fell short of all 14 measured coefficients, typically by a third."}, "notes": ["BoltzTraP2 interpolated the bands from 378 k-points that symmetry leaves distinct, and misses further points near the edges by about 1 meV.", "Each mass is that of one parabolic band with as many electrons and the same conductivity or Seebeck coefficient.", "The values without an axis are for grains of all orientations side by side. In so low a symmetry the axes are the conductivity's principal ones, which are found anew at each doping and temperature.", "While one sign of carrier conducts, the coefficient depends on how the relaxation time changes with energy, and not on its length. The second set of values has scattering in proportion to the density of states, which in doped crystals missed measurements by more, nearly always falling short, and sometimes had the wrong sign.", "Doping only moves the Fermi level in the static crystal's bands, which is crude at 10²¹ per cm³. Phonon drag and polarons are left out, and whether the crystal can be so doped or so heated isn't calculated.", "The remaining notes are on the crystal's structure and ground state.", "r²SCAN puts Cu's and Ag's filled d levels too high, so such a compound's gap is typically 0.6 to 1.1 eV too narrow, and can close."], "caution": "Some of these results are doubtful; see the notes after them.", "structure": {"cell": {"a": 10.737, "b": 5.263, "c": 5.166, "beta": 117.81}, "sites": [["Cu", "4c", 0.1166, 0, 0.8531], ["B", "4c", 0.1214, 0.4779, 0.3818], ["Se", "2a", 0, 0.6847, 0], ["Se", "4c", 0.2494, 0.233, 0.2929], ["S", "2b", 0, 0.29, 0.5]], "relaxed_in": "r²SCAN", "starting_structure": "a calculated one from the Open Quantum Materials Database"}, "values": {"net_doping_per_cm3": [1e+18, 1e+19, 1e+20, 1e+21], "seebeck_coefficient_microvolt_per_K": {"300 K": [-397, -209, -94, -37], "600 K": [-523, -330, -173, -71], "900 K": [-609, -413, -235, -102]}, "seebeck_coefficient_with_scattering_by_density_of_states_microvolt_per_K": {"300 K": [-339, -155, -22, -6], "600 K": [-431, -237, -77, -14], "900 K": [-496, -301, -126, -25]}, "seebeck_coefficient_by_axis_microvolt_per_K": {"best conducting": {"300 K": [-394, -206, -92, -32], "600 K": [-520, -327, -169, -61], "900 K": [-602, -406, -227, -116]}, "second": {"300 K": [-396, -207, -84, -44], "600 K": [-511, -318, -160, -83], "900 K": [-594, -398, -222, -90]}, "third": {"300 K": [-405, -218, -111, -36], "600 K": [-549, -356, -195, -68], "900 K": [-638, -442, -260, -98]}}, "conductivity_over_relaxation_time_1e18_per_ohm_m_s": {"300 K": [0.063, 0.62, 5.9, 51], "600 K": [0.06, 0.6, 5.7, 49], "900 K": [0.056, 0.56, 5.5, 45]}, "conductivity_over_relaxation_time_by_axis_1e18_per_ohm_m_s": {"best conducting": {"300 K": [0.075, 0.74, 6.8, 55], "600 K": [0.07, 0.69, 6.6, 51], "900 K": [0.064, 0.64, 6.1, 48]}, "second": {"300 K": [0.075, 0.74, 6.5, 51], "600 K": [0.068, 0.67, 6.1, 50], "900 K": [0.059, 0.59, 5.5, 47]}, "third": {"300 K": [0.039, 0.39, 4.3, 47], "600 K": [0.042, 0.43, 4.6, 45], "900 K": [0.045, 0.46, 4.7, 42]}}, "undoped_seebeck_coefficient_microvolt_per_K": {"900 K": -274}, "undoped_seebeck_coefficient_with_scattering_by_density_of_states_microvolt_per_K": {"900 K": -504}, "undoped_seebeck_coefficient_by_axis_microvolt_per_K": {"best conducting": {"900 K": 48}, "second": {"900 K": -380}, "third": {"900 K": -681}}, "undoped_conductivity_over_relaxation_time_1e18_per_ohm_m_s": {"900 K": 0.0002}, "undoped_conductivity_over_relaxation_time_by_axis_1e18_per_ohm_m_s": {"best conducting": {"900 K": 0.00024}, "second": {"900 K": 0.00021}, "third": {"900 K": 0.00014}}, "undoped_carriers_of_each_sign_per_cm3": {"900 K": 2200000000000000.0}, "fermi_level_above_the_conduction_band_bottom_eV": {"300 K": [-0.05, 0.02, 0.15, 0.41], "600 K": [-0.17, -0.04, 0.12, 0.4], "900 K": [-0.32, -0.14, 0.07, 0.37]}, "conductivity_mass_in_electron_masses": {"300 K": [0.45, 0.45, 0.48, 0.55], "600 K": [0.47, 0.47, 0.49, 0.58], "900 K": [0.5, 0.5, 0.52, 0.62]}, "seebeck_mass_in_electron_masses": {"300 K": [0.47, 0.48, 0.72, 1.2], "600 K": [0.63, 0.65, 0.81, 1.2], "900 K": [0.82, 0.83, 0.93, 1.2]}, "highest_power_factor_over_relaxation_time_1e10_W_per_m_K2_s": {"300 K": 7.5, "600 K": 25, "900 K": 48}, "doping_at_that_power_factor_per_cm3": {"300 K": 7e+20, "600 K": 7e+20, "900 K": 7e+20}, "seebeck_coefficient_at_that_power_factor_microvolt_per_K": {"300 K": -44, "600 K": -87, "900 K": -117}, "with_a_coefficient_of_at_least_100_microvolt_per_K": {"highest_power_factor_over_relaxation_time_1e10_W_per_m_K2_s": {"300 K": 4.4, "600 K": 25}, "doping_at_that_power_factor_per_cm3": {"300 K": 7e+19, "600 K": 5e+20}, "seebeck_coefficient_at_that_power_factor_microvolt_per_K": {"300 K": -101, "600 K": -100}}, "gap_of_these_bands_eV": 1.65}, "ground_state": {"method": "r²SCAN", "program": "dft", "energy_above_hull_meV_per_atom": 43, "magnetic_order": "none"}, "notes_on_the_results": {"notes": ["The bands have a gap of 1.65 eV, against a gap of 1.66 eV without spin–orbit coupling.", "Within 0.3 eV of their bottom, the conduction bands have minima at Γ (one valley) and at a point near k = (1.21, 0, −0.23) (2 valleys, 0.14 eV higher). Here k is in the reciprocal axes of the conventional cell. Valleys with a barrier of under 15 meV between them count as one.", "The undoped values hang on the gap, and the coefficient above all on the assumption that electrons and holes have the same relaxation time. At 900 K they hold only for a perfect crystal, since a real one's defects can outnumber so few carriers. At 900 K the coefficient can be tens of μV/K off, since the sums count no state over 18 kT from the Fermi level. At 300 and 600 K the gap is too wide for the sums to give them.", "The highest power factor is sought among the dopings of 10¹⁷ to 10²¹ per cm³ that give the coefficient the carriers' own sign, and leave the Fermi level within 0.5 eV of the gap. At 300 and 600 K its coefficient is under 100 μV/K in size, so the carriers' own conduction of heat would leave a poor thermoelectric."]}, "run_times": {"this_property": ["r²SCAN+SOC single point with band energies, 3 runs (8 atoms, 72 k-points): from 19 s (bands at 85 k-points) to 26 s (bands at 183 k-points) on 16 vCPUs (AMD EPYC), summing to 69 s.", "r²SCAN+SOC single point with band energies (8 atoms, 72 k-points, bands at 5 k-points): 25 s on 4 vCPUs (AMD EPYC).", "BoltzTraP2, band interpolation and Boltzmann transport (8 atoms, 16 bands, 378 irreducible k-points): 41 s on 4 vCPUs (Intel Xeon).", "BoltzTraP2, band interpolation and search for valleys (8 atoms, 16 bands, 378 irreducible k-points): 28 s on 4 vCPUs (Intel Xeon).", "Together these used 25 vCPU-minutes."]}}